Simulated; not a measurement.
{"conductor": "TiSi2 (C49)", "space_group": "Cmcm (63)", "shape": "a free-standing (001) film", "atoms_in_the_bare_cut's_repeat": "Ti3Si6", "nominal_thickness_nm_at_r²SCAN's_lattice": 0.53, "series": ["The (001) films of TiSi2 (C49)"], "about": "The ballistic conductance counts the channels that are open along the current, with the atoms at rest. It's the most that this perfect periodic structure could pass, with ideal contacts, and isn't a resistivity: a real line conducts far less once it's longer than a mean free path, and roughness can scatter its surface's states most.", "method": "Plane-wave PAW DFT in VASP, in r²SCAN, PBEsol and RPBE, at 450 eV, with the datasets Si and Ti_pv, about 15 Å of vacuum and no dipole correction. The structure is r²SCAN's, and in PBEsol and RPBE it's scaled evenly to that method's own bulk volume, without being relaxed again. The self-consistent run, which gives the work function, has a Gaussian smearing of 0.06 eV, and k-points that span 60 Å or more. In its fixed potential we took the bands and their slopes at 776 k-points in r²SCAN, on a mesh that is 3 times as fine near the Fermi level. Our own script then continued each level linearly across its cell of that mesh, found the chemical potential at 300 K, and averaged the number of open channels over the electrons' energies. The bulk's values are calculated likewise, along the same direction. The nominal thickness is that of a layer that holds the conductor's atoms at the bulk's mean volume for an atom. The excess energy is at 0 K, over as much of the bulk crystal as its atoms make. 1 fΩ m² is 10⁻¹⁵ Ω m², and one quantum is 77.5 µS.", "structure_found_by": "It's a flat cut through the crystal. It keeps r²SCAN's bulk lattice along its plane, in the shortest repeat. PBEsol relaxed all its atoms, both as cut and from a shaken start with no symmetry. The shaken one ended no lower, to within 5 meV, so r²SCAN then relaxed the other. Longer repeats and other packings weren't searched, so it needn't be the lowest form, and a real film might reconstruct or break up. r²SCAN's relaxation has 0.1 eV of smearing, and k-points that span 40 Å or more. With those it also tried a start with parallel moments and one with mixed signs. No moment of 0.1 μB stayed that lowers the cell by 3 meV, so the final runs start with no spin.", "tests": "Our sums gave free electrons' exact conductance within 1% in one, two and three dimensions, but they can miscount at a node or a small gap, usually upwards, unless the mesh there is very fine. Several metals' bulk conductances are within about 1% of those that a second code, our DFT code, gave by another method, and CoSi's and CuAl2's within 3%. A finer mesh moved most tested bulks' by at most about 1%. In seven films, of Cu, Ru, Mo, NiAl, MoP, CoSi and NbAs, a cutoff of 600 eV, 5 Å more vacuum, denser k-points or a finer mesh for the bands moved r²SCAN's conductance by at most 1.1%, its excess energy by 0.4% and its work function by 0.03 eV (0.7%). ", "lab_check": "The conductance hasn't been checked against measurements. The work functions missed our check, on 24 clean faces of ten elements, in films of 1.5 nm or more, against Derry, Kern and Worth's recommended values (as arXiv:1902.07811 quotes them). On average r²SCAN's were 0.28 eV (5.9%) off, PBEsol's 0.20 eV (4.2%) and RPBE's 0.41 eV (8.7%), mostly too low, where our mark was 5%. Their changes between faces were 38 to 43% off, against a mark of 35%, though about 89% had the right sign.", "results": {"r²SCAN": {"ballistic_conductance_along": {"[100]": {"in_quanta_of_2e2_over_h_per_nm_of_width": 5.88, "per_area_of_the_cross_section_per_fOhm_m2": 0.852, "the_bulk's_per_fOhm_m2": 0.362, "over_the_bulk's": 2.35, "quanta_with_the_chemical_potential_shifted_by_eV": {"-0.2": 5.55, "-0.1": 5.85, "+0.1": 5.9, "+0.2": 5.75}, "conductivity_over_the_bulk's_if_all_states_had_one_lifetime": 2.77}, "[1-10]": {"in_quanta_of_2e2_over_h_per_nm_of_width": 4.49, "per_area_of_the_cross_section_per_fOhm_m2": 0.65, "the_bulk's_per_fOhm_m2": 0.238, "over_the_bulk's": 2.73, "quanta_with_the_chemical_potential_shifted_by_eV": {"-0.2": 4.61, "-0.1": 4.61, "+0.1": 4.64, "+0.2": 4.79}, "conductivity_over_the_bulk's_if_all_states_had_one_lifetime": 4.62}}, "density_of_states_at_the_chemical_potential_per_eV_and_atom_of_the_conductor": 0.427, "the_bulk's_density_of_states": 0.249, "work_function_eV": 4.49, "excess_energy_eV_per_atom": 0.599, "excess_energy_per_nominal_surface_J_m2": 1.81}, "PBEsol": {"lengths_scaled_by": 0.994, "ballistic_conductance_along": {"[100]": {"in_quanta_of_2e2_over_h_per_nm_of_width": 5.98, "per_area_of_the_cross_section_per_fOhm_m2": 0.871, "the_bulk's_per_fOhm_m2": 0.378, "over_the_bulk's": 2.3, "quanta_with_the_chemical_potential_shifted_by_eV": {"-0.2": 5.49, "-0.1": 5.79, "+0.1": 5.77, "+0.2": 5.74}, "conductivity_over_the_bulk's_if_all_states_had_one_lifetime": 2.61}, "[1-10]": {"in_quanta_of_2e2_over_h_per_nm_of_width": 4.55, "per_area_of_the_cross_section_per_fOhm_m2": 0.663, "the_bulk's_per_fOhm_m2": 0.252, "over_the_bulk's": 2.63, "quanta_with_the_chemical_potential_shifted_by_eV": {"-0.2": 4.55, "-0.1": 4.67, "+0.1": 4.71, "+0.2": 4.74}, "conductivity_over_the_bulk's_if_all_states_had_one_lifetime": 4.2}}, "density_of_states_at_the_chemical_potential_per_eV_and_atom_of_the_conductor": 0.496, "the_bulk's_density_of_states": 0.263, "work_function_eV": 4.51, "excess_energy_eV_per_atom": 0.64, "excess_energy_per_nominal_surface_J_m2": 1.96}, "RPBE": {"lengths_scaled_by": 1.0098, "ballistic_conductance_along": {"[100]": {"in_quanta_of_2e2_over_h_per_nm_of_width": 5.85, "per_area_of_the_cross_section_per_fOhm_m2": 0.839, "the_bulk's_per_fOhm_m2": 0.357, "over_the_bulk's": 2.35, "quanta_with_the_chemical_potential_shifted_by_eV": {"-0.2": 5.45, "-0.1": 5.7, "+0.1": 5.88, "+0.2": 5.86}, "conductivity_over_the_bulk's_if_all_states_had_one_lifetime": 2.71}, "[1-10]": {"in_quanta_of_2e2_over_h_per_nm_of_width": 4.4, "per_area_of_the_cross_section_per_fOhm_m2": 0.632, "the_bulk's_per_fOhm_m2": 0.238, "over_the_bulk's": 2.65, "quanta_with_the_chemical_potential_shifted_by_eV": {"-0.2": 4.53, "-0.1": 4.55, "+0.1": 4.62, "+0.2": 4.78}, "conductivity_over_the_bulk's_if_all_states_had_one_lifetime": 4.34}}, "density_of_states_at_the_chemical_potential_per_eV_and_atom_of_the_conductor": 0.478, "the_bulk's_density_of_states": 0.27, "work_function_eV": 4.32, "excess_energy_eV_per_atom": 0.522, "excess_energy_per_nominal_surface_J_m2": 1.55}}, "agreement_on_the_conductance_per_area": {"[100]": {"range_across_methods_as_percent_of_their_mean": 4, "it_is": "above the bulk's in every method"}, "[1-10]": {"range_across_methods_as_percent_of_their_mean": 5, "it_is": "above the bulk's in every method"}}, "inside_the_film": {"about": "In r²SCAN. The shares of the conductance along [100] weigh each state by its projections on the atoms' spheres, which favour d orbitals.", "layers": 3, "spacings_of_the_top_layers_in_the_bulk_and_here_A": [[1.783, 1.789], [1.783, 1.789]], "percent_of_the_conductance_by_layer_from_the_top": [["TiSi2", 39.2], ["TiSi2", 21.7], ["TiSi2", 39.2]]}, "structure_in_r²SCAN": {"repeat_A": [[3.5282, 0.0, 0.0], [1.7641, 6.7629, 0.0]], "currents'_directions": {"[100]": [1.0, 0.0, 0.0], "[1-10]": [0.252, -0.968, 0.0]}, "atoms_A": [["Si", 3.528, -3.434, 7.557], ["Si", 5.292, -0.647, 7.418], ["Ti", 1.764, -5.431, 7.557], ["Si", 5.292, -3.419, 9.3], ["Si", 5.292, 0.76, 9.3], ["Ti", 3.528, -1.375, 9.3], ["Si", 3.528, -3.434, 11.043], ["Si", 5.292, -0.647, 11.182], ["Ti", 1.764, -5.431, 11.043]]}, "run_times": ["r²SCAN relaxation of a bulk crystal, in VASP, 2 runs (6 atoms): 96 to 441 s each on 16 vCPUs (AMD EPYC, Intel Xeon).", "r²SCAN bands of a bulk crystal, in VASP (6 atoms): 3,177 s on 32 vCPUs (Intel Xeon).", "PBEsol relaxation of a bulk crystal, in VASP, 2 runs (6 atoms): 54 to 194 s each on 16 vCPUs (AMD EPYC, Intel Xeon).", "PBEsol bands of a bulk crystal, in VASP (6 atoms): 1,319 s on 32 vCPUs (Intel Xeon).", "RPBE relaxation of a bulk crystal, in VASP, 2 runs (6 atoms): 70 to 260 s each on 16 vCPUs (AMD EPYC, Intel Xeon).", "RPBE bands of a bulk crystal, in VASP (6 atoms): 2,417 s on 32 vCPUs (AMD EPYC).", "PBEsol relaxation of a film, in VASP, 2 runs (9 atoms): 265 to 322 s each on 16 vCPUs (AMD EPYC).", "r²SCAN relaxation of a film, in VASP (9 atoms): 285 s on 16 vCPUs (AMD EPYC).", "r²SCAN single point of a film, in VASP, 2 runs (9 atoms): 278 to 444 s each on 16 vCPUs (AMD EPYC).", "r²SCAN bands of a film, in VASP (9 atoms): 4,487 s on 16 vCPUs (Intel Xeon).", "r²SCAN single point of a bulk crystal, in VASP (6 atoms): 439 s on 16 vCPUs (AMD EPYC).", "PBEsol bands of a film, in VASP (9 atoms): 1,332 s on 16 vCPUs (AMD EPYC).", "PBEsol single point of a bulk crystal, in VASP (6 atoms): 189 s on 16 vCPUs (AMD EPYC).", "RPBE bands of a film, in VASP (9 atoms): 1,460 s on 16 vCPUs (AMD EPYC).", "RPBE single point of a bulk crystal, in VASP (6 atoms): 227 s on 16 vCPUs (Intel Xeon)."]}